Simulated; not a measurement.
{"formula": "Ca3Ni3Cu", "space_group": "Cmcm", "property": "plasma frequency and Fermi velocity", "method": {"name": "r²SCAN", "program": "The DFT code and BoltzTraP2 26.3.1", "known_error": "In our tests on 28 metals, its plasma frequencies missed the measured ones by 13% in the median and were mostly too high, most of all in the magnets Fe and FeSn, at 1.7 and 2.6 times the measured."}, "notes": ["BoltzTraP2 interpolated the bands from 2615 irreducible k-points. The sums over the Fermi surface are at 300 K, without spin–orbit coupling. The plasma frequency is Drude's, unscreened. All electrons are taken to have one mean free path λ, which isn't calculated. Correlations that make electrons heavier are left out."], "values": {"plasma_frequency_eV": 2.99, "rms_fermi_velocity_1e5_m_per_s": 3.25, "resistivity_times_mean_free_path_1e-16_ohm_m2": 19.2, "lowest_plasma_frequency_eV": 2.7, "highest_plasma_frequency_eV": 3.29, "resistivity_times_mean_free_path_along_best_axis_1e-16_ohm_m2": 15.7, "resistivity_times_mean_free_path_along_worst_axis_1e-16_ohm_m2": 21.9}, "structure": {"cell": {"a": 4.192, "b": 10.116, "c": 12.648}, "sites": [["Ca", "4c", 0, 0.0153, 0.25], ["Ca", "8f", 0, 0.2733, 0.6035], ["Ni", "4c", 0, 0.3287, 0.25], ["Ni", "8f", 0, 0.4372, 0.0842], ["Cu", "4a", 0, 0, 0]], "relaxed_in": "r²SCAN", "starting_structure": "a calculated one from the Alexandria database"}, "ground_state": {"method": "r²SCAN", "program": "dft", "energy_above_hull_meV_per_atom": 25, "magnetic_order": "none"}, "notes_on_the_results": {"notes": ["The plasma frequency is 3.29 eV along c, 2.94 along b and 2.70 along a, with a root mean square of 2.99. On their own k-mesh, these sums have 0.62 states per eV and atom at the Fermi level.", "The resistivity times λ is 15.7 × 10⁻¹⁶ Ω m² along c, 21.2 along b and 21.9 along a, with a harmonic mean of 19.2."]}, "run_times": {"this_property": ["r²SCAN single point with band energies, 13 runs (14 atoms, 160 k-points): from 14 s (bands at 380 k-points) to 47 s (bands at 320 k-points) on 16 vCPUs, summing to 7.0 min.", "BoltzTraP2, band interpolation and Boltzmann transport, 5 runs (14 atoms): from 3 s (9 bands, 60 irreducible k-points) to 36 s (10 bands, 2,615 irreducible k-points) on 4 vCPUs (Intel Xeon), summing to 51 s.", "Together these used 1.9 vCPU-hours."]}}